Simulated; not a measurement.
{"formula": "C4H12CaO10", "space_group": "P-1", "property": "point defect", "of": {"defect": "Cl on O's site", "site": ["O", "2i", 0.2978, 0.1417, 0.4013]}, "method": {"name": "HSE06 supercell at one k-point, with the atoms held where r²SCAN+rVV10 left them after a search in PBEsol, and corrected for its size", "program": "VASP 6.6.1, with our DFT code for the band gap and the permittivities, and pydefect 0.10.1 for the correction"}, "notes": ["Only the nearest neighbours are listed, so longer bonds may be left out.", "The remaining notes are on the crystal's structure and ground state.", "The gap in r²SCAN+rVV10 is typically 20 to 30% too narrow, by our tests."], "caution": "Some of these results are doubtful; see the notes after them.", "values": {"host_band_gap_eV": 6.14, "stable_charges": [1, -1], "transition_levels": [{"charges": "+1/-1", "above_valence_band_eV": 3.39, "below_conduction_band_eV": 2.75}]}, "structure": {"cell": {"a": 6.097, "b": 8.205, "c": 10.229, "alpha": 94.67, "beta": 105.09, "gamma": 108.43}, "sites": [["Ca", "2i", 0.1491, 0.3026, 0.2263], ["H", "2i", 0.0217, 0.2542, 0.7937], ["H", "2i", 0.1827, 0.5112, 0.9313], ["H", "2i", 0.1804, 0.9419, 0.045], ["H", "2i", 0.2122, 0.8629, 0.6338], ["H", "2i", 0.2542, 0.7834, 0.0328], ["H", "2i", 0.2306, 0.0195, 0.4097], ["H", "2i", 0.2825, 1.008, 0.7668], ["H", "2i", 0.2636, 0.2613, 0.6283], ["H", "2i", 0.3315, 0.5265, 0.5684], ["H", "2i", 0.3881, 0.1937, 0.0352], ["H", "2i", 0.4726, 0.1715, 0.4435], ["H", "2i", 0.5122, 0.1589, 0.178], ["C", "2i", 0.0778, 0.369, 0.746], ["C", "2i", 0.1222, 0.6522, 0.3856], ["C", "2i", 0.3108, 0.3745, 0.7087], ["C", "2i", 0.488, 0.3566, 0.837], ["O", "2i", 0.1113, 0.8168, 0.004], ["O", "2i", 0.1185, 0.5232, 0.8348], ["O", "2i", 0.1834, 0.5222, 0.4091], ["O", "2i", 0.2168, 0.8818, 0.7303], ["O", "2i", 0.2129, 0.7997, 0.4636], ["O", "2i", 0.2978, 0.1417, 0.4013], ["O", "2i", 0.3272, 0.5137, 0.1003], ["O", "2i", 0.3541, 0.152, 0.1175], ["O", "2i", 0.416, 0.5319, 0.6668], ["O", "2i", 0.4336, 0.2099, 0.8752]], "relaxed_in": "r²SCAN+rVV10", "starting_structure": "a measured one from the Crystallography Open Database"}, "ground_state": {"method": "r²SCAN+rVV10", "program": "our DFT code", "energy_above_hull_meV_per_atom": 71, "magnetic_order": "none"}, "notes_on_the_results": {"notes": ["Charges from +1 to −1 were calculated, in a supercell of 108 atoms whose images lie 8.5 Å apart. There, at one mean-value k-point, away from Γ, VASP relaxed 14 defect structures with PBEsol, and then, with r²SCAN+rVV10, the best at each charge that the defect held. A relaxation stops, often at its first step in the second functional, once it is predicted to gain under 4 meV more in the first or 8 meV in the second, and that gain is counted. One that runs out of steps may have up to 50 meV left. The size correction (after Kumagai and Oba) uses a static permittivity of 4.1 to 4.8 by axis. Of two sites it is on the one that is lowest at a charge of +1, by 1.69 eV in PBEsol. Its other charges were started only there, and on another site its levels may differ. Of the ten sites that O has, only three were calculated.", "VASP then ran HSE06 on three of the defect's structures and on the perfect cell, with the atoms held. Those are the states that were stable in r²SCAN or might become so, and the hybrid hasn't tested any other charge. The valence-band top is the perfect cell's highest level, moved by r²SCAN's step from its k-point to the true top, and the gap of 6.1 eV is HSE06's by our DFT code.", "As the Fermi level rises through the gap, the defect's charge goes from +1 to −1. (+1/−1) lies 3.39 eV above the valence-band top and 2.75 eV below the conduction-band bottom. It takes more than one electron at once (negative U), and there the charge 0 lies 1.14 eV higher.", "Counting from the valence-band top, the study from r²SCAN+rVV10's energies, in the same gap, has (+1/−1) at 3.16 eV.", "At a charge of +1, it has 2 H at 1.85 to 1.89 Å, where O had 2 H at 0.98 Å, and lies 0.3 Å off the site, and one H atom has moved 1.2 Å away from the defect's site. At a charge of −1, it has 3 H at 2.28 to 2.71 Å and 1 Ca at 2.70 Å, where O had 2 H at 0.98 Å and 1 Ca at 2.46 Å (of which 1 H is now 3.13 Å away), and lies 0.5 Å off the site, and 2 H atoms have moved 2.1 to 2.4 Å off their sites.", "At a charge of −1, HSE06 leaves a force of 1.0 eV/Å, net of any in the perfect cell, on an atom, so that state might gain up to some tenths of an eV by relaxing.", "It didn't settle on every site, so a lower one may have been missed.", "HSE06 often makes so wide a gap too narrow, by a few tenths of an eV or, in the widest, by over 2 eV, so levels may lie further from one edge or both than is given, and one just inside the true gap may be missed.", "The remaining notes are on the crystal's structure and ground state.", "Its volume ends 5% smaller than in the measured structure from which it began. The calculation leaves out thermal and zero-point expansion."], "on_the_method": {"known_error": "Twenty donors' levels were 0.13 eV from measured ones on average, but the eight deeper than 0.1 eV were 0.3 off and the worst 1.2."}}, "run_times": {"this_property": ["Our DFT code, r²SCAN single point, 2 runs (54 atoms): 11 s (24 k-points) and 20 s (90 k-points) on 16 vCPUs (AMD EPYC).", "Our DFT code, r²SCAN single point with band energies, 3 runs (54 atoms, 24 k-points): from 12 s (bands at 15 k-points) to 31 s (bands at 114 k-points) on 16 vCPUs (AMD EPYC), summing to 57 s.", "Our DFT code, HSE06 single point with band energies (54 atoms, 12 k-points, bands at 2 k-points): 2.6 min on 16 vCPUs (AMD EPYC).", "Our DFT code, r²SCAN single point with band energies (54 atoms, 60 k-points, bands at 4 k-points): 13 s on 16 vCPUs (AMD EPYC).", "Our DFT code, r²SCAN DFPT Γ-point phonons, permittivity and Born charges with their ground state (54 atoms, 24 k-points, further k-points of its own for the field's response): 2.2 min on 16 vCPUs (AMD EPYC).", "pydefect, finite-size charge corrections, 18 runs: 2 to 4 s each on 4 vCPUs, summing to 46 s.", "Its runs, timed or not, include those on the perfect crystal, and the semilocal search for the defect's structures."]}}